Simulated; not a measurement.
{"formula": "YScRuSi2", "space_group": "I-4m2", "property": "relaxed structure and formation energy", "method": {"name": "r²SCAN", "program": "dft", "known_error": "On alloys and other crystals with few anions or none in our tests, it missed measured formation enthalpies by 0.05 eV per atom and volumes by 1.5% on average. Its competing phases and elements may have used any of our builds. Put on one zero, their energies agreed within 0.13 meV per atom in nine of ten, but about one magnetic run in fifty ended in another state."}, "notes": ["A learned potential took the relaxation's first steps, and DFT finished it. No distortion of lower symmetry was looked for, except any that an order of spins or orbitals brings, so the crystal may be unstable against one.", "The hull is built from a list of measured and predicted phases of these elements, in the same method. Most of those were relaxed by a learned potential and then loosely by DFT, which in a few left the potential's cell as it was.", "In our tests the cohesive energies of 22 transition metals missed by 0.4 eV per atom on average, and a compound carries its elements' errors in proportion.", "The states at the Fermi level are averaged over about 0.1 eV.", "Our list of phases has no other structure of this formula, so none was compared."], "structure": {"cell": {"a": 4, "c": 11.304}, "sites": [["Y", "2a", 0, 0, 0], ["Sc", "2c", 0, 0.5, 0.25], ["Ru", "2d", 0, 0.5, 0.75], ["Si", "4e", 0, 0, 0.396]], "relaxed_in": "r²SCAN", "before_relaxation": {"source": "a calculated one from the Alexandria database", "space_group": "I-4m2", "cell": {"a": 4.005, "c": 11.35}, "sites": [["Y", "2a", 0, 0, 0], ["Sc", "2c", 0, 0.5, 0.25], ["Ru", "2d", 0, 0.5, 0.75], ["Si", "4e", 0, 0, 0.3963]]}}, "values": {"formation_energy_eV_per_atom": -0.84, "energy_above_hull_meV_per_atom": 102, "cohesive_energy_eV_per_atom": 5.6, "band_gap_eV": 0.0, "states_at_fermi_level_per_eV_per_atom": 0.4, "unenhanced_sommerfeld_coefficient_mJ_per_K2_per_mol_of_atoms": 0.95, "density_g_per_cm3": 5.35, "volume_Å3_per_atom": 18.08, "magnetic_order": "none", "dimensions_of_bonding": 3, "is_polar": false, "nearest_neighbours_Å": {"Si–Si": 2.35, "Ru–Si": 2.59, "Sc–Si": 2.59, "Y–Si": 3.06}, "neighbours": {"Y": "8 Si at 3.06 Å, 4 Sc at 3.46 Å and 4 Ru at 3.46 Å", "Sc": "4 Si at 2.59 Å, 4 Ru at 2.83 Å and 4 Y at 3.46 Å", "Ru": "4 Si at 2.59 Å, 4 Sc at 2.83 Å and 4 Y at 3.46 Å", "Si": "1 Si at 2.35 Å, 2 Sc at 2.59 Å, 2 Ru at 2.59 Å and 4 Y at 3.06 Å"}, "shortest_distances_of_other_pairs_Å": {"Y–Y": 4.0, "Sc–Sc": 4.0, "Ru–Ru": 4.0}, "lowest_mixture_of_other_formulas": [{"formula": "ScRuSi", "space_group": "P-62m", "share_of_atoms": 0.6, "formation_energy_eV_per_atom": -0.969, "structure_is_from": "the Materials Project"}, {"formula": "YSi", "space_group": "Cmcm", "share_of_atoms": 0.4, "formation_energy_eV_per_atom": -0.9, "structure_is_from": "the Materials Project"}], "energy_above_that_mixture_meV_per_atom": 102}, "notes_on_the_results": {"notes": ["The formation energy is relative to hcp Y (ferromagnetic in r²SCAN, unlike the real metal; the moments lower that metal by about 40 meV per Y atom), hcp Sc (ferromagnetic in r²SCAN, unlike the real metal; the moments lower that metal by about 40 meV per Sc atom), hcp Ru and diamond Si.", "No lower state came from starting with parallel or opposed spins."]}, "run_times": {"relaxation_and_ground_state": ["The learned potential PET-MAD, first guess at the structure, which DFT may not use (5 atoms): 10 s on 4 vCPUs (Intel Xeon).", "r²SCAN single point, 10 runs: from 8 s (5 atoms, 400 k-points, light settings) to 31 s (10 atoms, 200 k-points, spin-polarised, light settings) on 4 vCPUs (Intel Xeon), summing to 2.4 min.", "r²SCAN single point (10 atoms, 288 k-points, spin-polarised, light settings): 16 s on 16 vCPUs (AMD EPYC).", "r²SCAN relaxation (5 atoms, 400 k-points, 6 steps): 17 s on 4 vCPUs (Intel Xeon).", "r²SCAN single point with band energies (5 atoms, 512 k-points, bands at 210 k-points): 14 s on 4 vCPUs (Intel Xeon).", "Together these used 16 vCPU-minutes."]}}